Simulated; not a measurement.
{"formula": "Ti7S12", "space_group": "P-1", "property": "electric field gradients and quadrupole couplings", "method": {"name": "r²SCAN", "program": "dft", "known_error": "In our tests on 74 crystals, 83 quadrupole couplings of various elements lay typically 10% from the measured ones, and within 25% four times in five, though small ones can be far off."}, "notes": ["The gradients are for atoms at rest. Vzz is the tensor's principal value of largest size. A coupling is the size of eQVzz/h, for the isotope's tabulated quadrupole moment Q (Stone, IAEA, INDC(NDS)-0833, 2021). A site's number counts its element's sites in the structure's order."], "caution": "Some of these results are doubtful; see the notes after them.", "structure": {"cell": {"a": 6.853, "b": 9.041, "c": 11.763, "alpha": 80.47, "beta": 89.82, "gamma": 79.03}, "sites": [["Ti", "1a", 0, 0, 0], ["Ti", "1d", 0.5, 0, 0], ["Ti", "2i", 0.0776, 0.666, 0.4999], ["Ti", "2i", 0.17, 0.3221, 0.9987], ["Ti", "2i", 0.2517, 0.0013, 0.5023], ["Ti", "2i", 0.3198, 0.7244, 0.7339], ["Ti", "2i", 0.3333, 0.6689, 0.0058], ["Ti", "2i", 0.4193, 0.3377, 0.4979], ["S", "2i", 0.0302, 0.8634, 0.6269], ["S", "2i", 0.0605, 0.7518, 0.1228], ["S", "2i", 0.109, 0.5835, 0.8789], ["S", "2i", 0.1316, 0.4733, 0.3777], ["S", "2i", 0.2001, 0.1965, 0.62], ["S", "2i", 0.2292, 0.0821, 0.1214], ["S", "2i", 0.2722, 0.9142, 0.8745], ["S", "2i", 0.2984, 0.8024, 0.3841], ["S", "2i", 0.3674, 0.5211, 0.6288], ["S", "2i", 0.3999, 0.4134, 0.1254], ["S", "2i", 0.437, 0.2486, 0.8768], ["S", "2i", 0.4617, 0.1372, 0.3732]], "relaxed_in": "r²SCAN", "starting_structure": "a calculated one from the Materials Project"}, "values": {"sites": {"Ti1": {"Vzz_1e21_V_per_m2": -2.67, "asymmetry": 0.88, "Vzz_axis": "at 42° to its shortest bond (to S)", "isotope": "49Ti", "quadrupole_coupling_size_MHz": 16.0, "highest_NQR_line_MHz": 3.14}, "Ti2": {"Vzz_1e21_V_per_m2": -2.72, "asymmetry": 0.79, "Vzz_axis": "at 38° to its shortest bond (to S)", "isotope": "49Ti", "quadrupole_coupling_size_MHz": 16.2, "highest_NQR_line_MHz": 3.25}, "Ti3": {"Vzz_1e21_V_per_m2": -1.89, "asymmetry": 0.29, "Vzz_axis": "at 67° to its shortest bond (to S)", "isotope": "49Ti", "quadrupole_coupling_size_MHz": 11.3, "highest_NQR_line_MHz": 2.39}, "Ti4": {"Vzz_1e21_V_per_m2": -2.06, "asymmetry": 0.23, "Vzz_axis": "at 42° to its shortest bond (to S)", "isotope": "49Ti", "quadrupole_coupling_size_MHz": 12.3, "highest_NQR_line_MHz": 2.62}, "Ti5": {"Vzz_1e21_V_per_m2": -2.88, "asymmetry": 0.08, "Vzz_axis": "at 20° to its shortest bond (to S)", "isotope": "49Ti", "quadrupole_coupling_size_MHz": 17.2, "highest_NQR_line_MHz": 3.68}, "Ti6": {"Vzz_1e21_V_per_m2": -0.33, "asymmetry": 0.95, "Vzz_axis": "at 45° to its shortest bond (to S)", "isotope": "49Ti", "quadrupole_coupling_size_MHz": 1.95, "highest_NQR_line_MHz": 0.377}, "Ti7": {"Vzz_1e21_V_per_m2": -2.75, "asymmetry": 0.28, "Vzz_axis": "along c", "isotope": "49Ti", "quadrupole_coupling_size_MHz": 16.4, "highest_NQR_line_MHz": 3.49}, "Ti8": {"Vzz_1e21_V_per_m2": -1.7, "asymmetry": 0.7, "Vzz_axis": "at 39° to its shortest bond (to S)", "isotope": "49Ti", "quadrupole_coupling_size_MHz": 10.1, "highest_NQR_line_MHz": 2.06}, "S1": {"Vzz_1e21_V_per_m2": -0.42, "asymmetry": 0.46, "isotope": "33S", "quadrupole_coupling_size_MHz": 0.706, "highest_NQR_line_MHz": 0.365}, "S2": {"Vzz_1e21_V_per_m2": -1.04, "asymmetry": 0.82, "isotope": "33S", "quadrupole_coupling_size_MHz": 1.74, "highest_NQR_line_MHz": 0.963}, "S3": {"Vzz_1e21_V_per_m2": 2.63, "asymmetry": 0.36, "isotope": "33S", "quadrupole_coupling_size_MHz": 4.42, "highest_NQR_line_MHz": 2.26}, "S4": {"Vzz_1e21_V_per_m2": -1.26, "asymmetry": 0.23, "isotope": "33S", "quadrupole_coupling_size_MHz": 2.12, "highest_NQR_line_MHz": 1.07}, "S5": {"Vzz_1e21_V_per_m2": 1.8, "asymmetry": 0.87, "isotope": "33S", "quadrupole_coupling_size_MHz": 3.02, "highest_NQR_line_MHz": 1.69}, "S6": {"Vzz_1e21_V_per_m2": -1.53, "asymmetry": 0.25, "isotope": "33S", "quadrupole_coupling_size_MHz": 2.56, "highest_NQR_line_MHz": 1.29}, "S7": {"Vzz_1e21_V_per_m2": 2.37, "asymmetry": 0.25, "isotope": "33S", "quadrupole_coupling_size_MHz": 3.98, "highest_NQR_line_MHz": 2.01}, "S8": {"Vzz_1e21_V_per_m2": 0.66, "asymmetry": 0.89, "isotope": "33S", "quadrupole_coupling_size_MHz": 1.1, "highest_NQR_line_MHz": 0.62}, "S9": {"Vzz_1e21_V_per_m2": -0.72, "asymmetry": 0.43, "isotope": "33S", "quadrupole_coupling_size_MHz": 1.22, "highest_NQR_line_MHz": 0.626}, "S10": {"Vzz_1e21_V_per_m2": 2.36, "asymmetry": 0.39, "isotope": "33S", "quadrupole_coupling_size_MHz": 3.96, "highest_NQR_line_MHz": 2.03}, "S11": {"Vzz_1e21_V_per_m2": -1.05, "asymmetry": 0.93, "isotope": "33S", "quadrupole_coupling_size_MHz": 1.77, "highest_NQR_line_MHz": 1.0}, "S12": {"Vzz_1e21_V_per_m2": -0.59, "asymmetry": 0.43, "isotope": "33S", "quadrupole_coupling_size_MHz": 0.987, "highest_NQR_line_MHz": 0.509}}}, "ground_state": {"method": "r²SCAN", "program": "dft", "energy_above_hull_meV_per_atom": 0, "magnetic_order": "none"}, "notes_on_the_results": {"notes": ["At Ti6, a coarser mesh of k-points changes the gradient by 20%.", "At S1, S2, S3, S4, S5, S6, S7, S8, S9, S10, S11 and S12, a coarser mesh of k-points may change the gradient by up to a quarter, or by 0.04 × 10²¹ V/m² where it is small.", "Where the asymmetry is near 1, Vzz's sign and axis say little."]}, "run_times": {"this_property": ["r²SCAN single point with electric field gradients, 2 runs (38 atoms): 32 s (72 k-points) and 54 s (160 k-points) on 16 vCPUs (AMD EPYC)."]}}